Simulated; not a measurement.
{"formula": "Ba8Pt3P", "space_group": "R-3m", "property": "Bader charges", "method": {"name": "r²SCAN+rVV10, with Bader's analysis of the density", "program": "our DFT code", "known_error": "In our tests on over 100 crystals, our DFT code's and VASP's mean charges of an element differed by 0.01 e in the median, and by about 0.3 e at most, in perchlorates, where our DFT code's match a calculation with all the electrons."}, "notes": ["A Bader charge is not an oxidation state: in a salt it's usually smaller, and in an alloy it also counts how the atoms share the space.", "Our own script averages the atoms' charges, and gives any maximum of the density on a bond between two like atoms of a non-metal or metalloid to those atoms.", "Electrons between the atoms, as in an electride, count as an atom's unless the density has a maximum there.", "The values leave out spin–orbit coupling."], "structure": {"cell": {"a": 9.194, "c": 22.523}, "sites": [["Ba", "6c", 0, 0, 0.2426], ["Ba", "18h", 0.1659, 0.8341, 0.0933], ["Pt", "9d", 0.5, 0, 0.5], ["P", "3b", 0, 0, 0.5]], "relaxed_in": "r²SCAN+rVV10", "starting_structure": "a calculated one from the Alexandria database"}, "values": {"mean_charges_e": {"Ba": 0.89, "Pt": -1.74, "P": -1.87}, "mean_basin_volumes_Å3": {"Ba": 46.8, "Pt": 44.4, "P": 42.2}}, "ground_state": {"method": "r²SCAN+rVV10", "program": "our DFT code", "energy_above_hull_meV_per_atom": 45, "magnetic_order": "none"}, "run_times": {"this_property": ["Our DFT code, r²SCAN+rVV10 single point with Bader charges (12 atoms, 6×6×6 k-mesh): 23 s on 16 vCPUs (AMD EPYC)."]}}